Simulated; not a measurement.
{"formula": "Rb2Ca2BiP", "space_group": "P4mm", "property": "relaxed structure and formation energy", "method": {"name": "r²SCAN+rVV10", "program": "our DFT code"}, "notes": ["A learned potential took the relaxation's first steps, and DFT finished it. No distortion of lower symmetry was looked for, except any that an order of spins or orbitals brings, so the crystal may be unstable against one.", "The values with spin–orbit coupling rest on a further run, with no atom moved. All the others leave it out. In our tests on six compounds, our DFT code and VASP differed by 0.01 eV per atom on average in the coupling's effect on the formation energy.", "The hull is built from a list of measured and predicted phases of these elements, in the same method. Most of those were relaxed by a learned potential and then loosely by DFT, which in a few left the potential's cell as it was.", "Without spin–orbit coupling, which lowers free atoms of Tl, Pb, Bi and Po, the cohesive energy is too high.", "A label such as Rb1 counts that element's sites, in the structure's order.", "The formation energy is relative to bcc Rb, fcc Ca, rhombohedral Bi and black P (measured enthalpies usually start from red P or else from white P, which lies higher).", "Our list of phases has no other structure of this formula, so none was compared.", "Without spin–orbit coupling, the gap in r²SCAN+rVV10 of a compound of Pb, Bi or Po can be far wider than the real one, as it is in PbTe and Bi₂Te₃.", "With spin–orbit coupling a gap in r²SCAN+rVV10 is usually too narrow, so it needn't be nearer the real one than the gap without."], "structure": {"cell": {"a": 5.204, "c": 8.209}, "sites": [["Rb", "1a", 0, 0, 0], ["Rb", "1b", 0.5, 0.5, 0.2599], ["Ca", "2c", 0.5, 0, 0.6556], ["Bi", "1a", 0, 0, 0.4344], ["P", "1b", 0.5, 0.5, 0.8164]], "relaxed_in": "r²SCAN+rVV10", "before_relaxation": {"source": "a calculated one from the Open Quantum Materials Database", "space_group": "P4mm", "cell": {"a": 5.261, "c": 8.339}, "sites": [["Rb", "1a", 0, 0, 0], ["Rb", "1b", 0.5, 0.5, 0.2578], ["Ca", "2c", 0.5, 0, 0.6537], ["Bi", "1a", 0, 0, 0.4321], ["P", "1b", 0.5, 0.5, 0.8091]]}}, "values": {"formation_energy_eV_per_atom": -0.904, "energy_above_hull_meV_per_atom": 32, "cohesive_energy_eV_per_atom": 2.93, "band_gap_eV": 1.55, "gap_is_direct": true, "least_direct_gap_eV": 1.55, "density_g_per_cm3": 3.67, "volume_Å3_per_atom": 37.05, "magnetic_order": "none", "formation_energy_with_spin_orbit_eV_per_atom": -0.894, "band_gap_with_spin_orbit_eV": 1.13, "least_direct_gap_with_spin_orbit_eV": 1.14, "dimensions_of_bonding": 3, "is_polar": true, "nearest_neighbours_Å": {"Ca–P": 2.92, "Ca–Bi": 3.17, "Rb–Bi": 3.57, "Rb–P": 3.64}, "neighbours": {"Rb1": "1 Bi at 3.57 Å, 4 Ca at 3.84 Å, 4 P at 3.98 Å and 4 Rb at 4.25 Å", "Rb2": "1 P at 3.64 Å, 4 Bi at 3.95 Å, 4 Ca at 4.16 Å and 4 Rb at 4.25 Å", "Ca": "2 P at 2.92 Å, 2 Bi at 3.17 Å, 4 Ca at 3.68 Å and 2 Rb at 3.84 Å", "Bi": "4 Ca at 3.17 Å and 5 Rb (1 at 3.57 and 4 at 3.95 Å) [1 more Rb at 4.64 Å]", "P": "4 Ca at 2.92 Å and 5 Rb (1 at 3.64 and 4 at 3.98 Å)"}, "lowest_mixture_of_other_formulas": [{"formula": "Ca3P2", "space_group": "C2/m", "share_of_atoms": 0.417, "formation_energy_eV_per_atom": -1.333, "structure_is_from": "OQMD"}, {"formula": "Rb3Bi", "space_group": "Fm-3m", "share_of_atoms": 0.333, "formation_energy_eV_per_atom": -0.48, "structure_is_from": "the Materials Project"}, {"formula": "RbCaBi", "space_group": "P4/nmm", "share_of_atoms": 0.25, "formation_energy_eV_per_atom": -0.883, "structure_is_by_analogy": true}], "energy_above_that_mixture_meV_per_atom": 32}, "notes_on_the_results": {"notes": ["No moments survive from a start with parallel spins.", "The band gap is direct, at Γ. The valence bands are as high at Z, to within 0.01 eV."], "on_the_method": {"known_error": "On compounds with a large volume per atom in our tests, it missed measured formation enthalpies by 0.06 eV per atom and volumes by 1.7% on average. Its competing phases and elements may have used any of our builds. Put on one zero, their energies agreed within 0.13 meV per atom in nine of ten, but about one magnetic run in fifty ended in another state."}}, "run_times": {"relaxation_and_ground_state": ["The learned potential PET-MAD, first guess at the structure, which DFT may not use (6 atoms): 12 s on 4 vCPUs (AMD EPYC).", "Our DFT code, r²SCAN+rVV10 single point, 2 runs (6 atoms, 36 k-points): 9 s and 15 s (spin-polarised) on 4 vCPUs (Intel Xeon).", "Our DFT code, r²SCAN+rVV10 relaxation (6 atoms, 36 k-points, 6 steps): 8 s on 4 vCPUs (AMD EPYC).", "Our DFT code, r²SCAN+rVV10 relaxation (6 atoms, 245 k-points, 2 steps): 9 s on 16 vCPUs (Intel Xeon).", "Our DFT code, r²SCAN+rVV10 single point with band energies, 4 runs (6 atoms, 36 k-points): from 6 s (bands at 7 k-points) to 13 s (bands at 6 k-points) on 4 vCPUs, summing to 36 s.", "Our DFT code, r²SCAN+rVV10+SOC single point with band energies (6 atoms, 36 k-points, bands at 11 k-points): 12 s on 4 vCPUs (AMD EPYC).", "Our DFT code, r²SCAN+rVV10+SOC single point with band energies (6 atoms, 36 k-points, with a search for the band edges over many further k-points): 8 s on 16 vCPUs (Intel Xeon).", "Together these used 11 vCPU-minutes."]}}